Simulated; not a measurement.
{"formula": "Ba2Ti4O9F2", "space_group": "C2/m", "property": "point defect", "of": {"defect": "Cr on Ti's site", "site": ["Ti", "4i", 0.1665, 0, 0.2333]}, "method": {"name": "r²SCAN supercell at one k-point, searched from several starting structures in PBEsol, relaxed in VASP, given its energies by single points in our DFT code, corrected for its size, and set against HSE06's band edges", "program": "VASP 6.6.1 for the supercells' structures, with our DFT code for their energies, our DFT code for the band edges and the permittivity, and pydefect 0.10.1 for the correction", "known_error": "Twenty-nine levels of Ti to Cu, nearly all in tetrahedral semiconductors, were 0.2 eV from measured ones on average, but both in gaps of over 3.5 eV were 0.8 too high; formation energies were 0.5 eV off for Schottky and Frenkel pairs, nearly all in halides, and a like calculation of neutral oxygen vacancies was 0.8 eV off. All those tests but the oxygen vacancies' had VASP's energies for the supercells, and not our DFT code's. The cells weren't relaxed again in our DFT code, which would usually change the energies only slightly. A capture's relaxation and emission peak are more sensitive to that."}, "notes": ["Only the nearest neighbours are listed, so longer bonds may be left out. In such a compound of Ti, HSE06's gap may be too wide as well as too narrow, and the levels' depths err with it. The edges' error also passes into the formation energies of charged states, and of those with a shallow or localised carrier.", "The remaining notes are on the crystal's structure and ground state.", "The gap in r²SCAN is typically 20 to 30% too narrow, by our tests."], "caution": "Some of these results are doubtful; see the notes after them.", "values": {"host_band_gap_eV": 4.11, "stable_charges": [2, 1, 0, -1], "further_charges_may_be_stable": true, "transition_levels": [{"charges": "+2/+1", "above_valence_band_eV": 1.37, "below_conduction_band_eV": 2.75}, {"charges": "+1/0", "above_valence_band_eV": 2.02, "below_conduction_band_eV": 2.1}, {"charges": "0/-1", "above_valence_band_eV": 2.29, "below_conduction_band_eV": 1.83}], "formation_energy_with_fermi_level_at_valence_band_top_eV": {"+2": -2.61, "+1": -1.24, "0": 0.78, "-1": 3.06}, "formation_energy_with_fermi_level_in_mid_gap_eV": 0.78, "growth_for_these_energies": {"favours_the_defect": "most", "chemical_potentials_from_elements_at_0_K_eV": {"Cr": -4.02, "Ti": -7.24}, "in_equilibrium_with": ["solid Ba₂Ti₉O₂₀ from the Materials Project", "solid Ba₄Ti₁₃O₃₀ from the Materials Project", "solid Cr₂O₃ from the Materials Project", "solid BaCrO₄ from the Materials Project"]}, "unpaired_electrons": {"+2": 0, "+1": 1, "0": 2, "-1": 3}, "capture_of_a_carrier": {"charge_before": 1, "captures": "electron", "zero_phonon_line_eV": 2.1, "relaxation_energy_eV": 0.95, "mean_phonon_energy_meV": 82, "huang_rhys_factor": 11.6, "classical_barrier_to_nonradiative_capture_eV": 0.35, "emission_peak_if_radiative_eV": 1.15, "emission_width_at_300_K_eV": 0.68}}, "structure": {"cell": {"a": 14.779, "b": 3.906, "c": 10.372, "beta": 133.64}, "sites": [["Ba", "4i", 0.4267, 0, 0.1461], ["Ti", "4i", 0.1182, 0, 0.5467], ["Ti", "4i", 0.1665, 0, 0.2333], ["O", "2a", 0, 0, 0], ["O", "4i", 0.0618, 0, 0.6602], ["O", "4i", 0.1194, 0, 0.35], ["O", "4i", 0.3045, 0, 0.7565], ["O", "4i", 0.3536, 0, 0.4359], ["F", "4i", 0.2154, 0, 0.0759]], "relaxed_in": "r²SCAN", "starting_structure": "a guess, made by putting other elements into another crystal's structure, and relaxing or resizing it with learned potentials"}, "ground_state": {"method": "r²SCAN", "program": "our DFT code", "energy_above_hull_meV_per_atom": 2, "magnetic_order": "none"}, "notes_on_the_results": {"notes": ["Charges from +2 to −4 were calculated, in a supercell of 85 atoms whose images lie 10.4 Å apart. There, at one mean-value k-point, away from Γ, VASP relaxed 40 defect structures with PBEsol, and then, with r²SCAN, the best at each charge that the defect held. A relaxation stops, often at its first step in the second functional, once it is predicted to gain under 4 meV more in the first or 8 meV in the second, and that gain is counted. One that runs out of steps may have up to 50 meV left. The size correction (after Kumagai and Oba) uses a static permittivity of 23 to 61 by axis. Of two sites it is on the one that is lowest at a charge of +2, by 0.24 eV in PBEsol. Its other charges were started only there, and on another site its levels may differ.", "Aligned by the mean electrostatic potential, HSE06's valence-band top lies 0.70 eV below r²SCAN's, and its conduction-band bottom 0.52 eV above r²SCAN's, whose gap is 2.90 eV with the supercell's settings. Unless it is said below, a deep level stays put while those edges move, so its depth changes by that edge's shift.", "The formation energies and levels are from single points in our DFT code with r²SCAN, at the same k-point, on the structures that VASP relaxed: the perfect cell's and the defect's at charges of +2, +1, 0, −1, −2 and −4. The elements' energies are our DFT code's too, as the chemical potentials are. The structures, the spins, the orbitals that decide which states count and the relaxation that follows a capture are VASP's. So are r²SCAN's own gap and band edges above, and the energy by which the perfect crystal traps a carrier, which therefore compares only roughly with the energies here.", "At a charge of +2, it has 5 O at 1.62 to 1.92 Å, where Ti had 5 O at 1.76 to 2.01 Å. At a charge of +1, with one unpaired electron and 81% of the atoms' spin on one Cr, it has 5 O at 1.62 to 1.92 Å, where Ti had 5 O at 1.76 to 2.01 Å. At a charge of 0, with two unpaired electrons and 90% of the atoms' spin on one Cr, it has 5 O at 1.72 to 1.98 Å, where Ti had 5 O at 1.76 to 2.01 Å. At a charge of −1, with three unpaired electrons and 94% of the atoms' spin on one Cr, it has 5 O at 1.90 to 1.99 Å and 1 F at 2.03 Å, where Ti had 5 O at 1.76 to 2.01 Å and 1 F at 2.19 Å.", "These energies put the crystal 2 meV per atom above its competing phases of other formulas, which is within the functional's error, so it is taken as level with them, which narrows the chemical potentials' range or fixes them.", "At a charge of +1 the defect can capture an electron from the conduction-band bottom, which frees 2.10 eV. The atoms then move, by 2.0 amu^½ Å in mass-weighted distance, and give 0.95 eV to phonons, so the emission peaks at 1.15 eV. Of that relaxation, 0.32 eV is the correction for the cell's size, mostly for the ions' polarisation beyond it. The motion and its forces are only those within the cell. By the forces that set off that motion, the phonons' mean energy is 82 meV, and so the Huang–Rhys factor is 12. That makes the band 0.65 eV wide at half its height in the cold, and 0.68 eV at 300 K. The two states' parabolas cross 0.35 eV up, which is the classical barrier to capture without light. Any error in HSE06's gap passes into these energies. Stiff modes rule the phonons' mean energy, so the Huang–Rhys factor is a lower bound. This isn't the light of a transition within Cr's own d or f shells, which wasn't calculated. The electron is taken from its band's edge, though by this method it first traps itself in this crystal, by 0.30 eV, which would lower the zero-phonon line by as much. In our tests in GaN, this method's emission peaks were 0.15 to 0.9 eV too low.", "At a charge of +2 and 0 at least one starting structure didn't settle, or rearranged the whole cell, and is left out. Where Cr has a partly filled d or f shell, its levels are less sure, since r²SCAN misplaces such a shell. At a charge of −4 a state with two unpaired electrons lay lowest in PBEsol, but had some of its charge in a band. So the one that was kept, with no unpaired electrons, may be an excited state, and that charge more stable than it seems.", "These numbers aren't settled, and are only for information. With the Fermi level at the valence-band top, the formation energy came out at 16.43 eV at a charge of −4.", "With the Fermi level at the valence-band top, the formation energy is 8.74 eV at a charge of −2. By these runs that charge is never stable, and in a larger cell the defect may not keep it.", "F₂ and O₂ are taken as no richer than at 1000 K and 1 bar, and all else is at 0 K. With the Fermi level less than 1.30 eV above the valence-band top, or less than 1.05 eV below the conduction-band bottom, its energy is below zero, so it would form until it had pushed the Fermi level back."]}, "run_times": {"this_property": ["Our DFT code, r²SCAN single point (17 atoms, 48 k-points): 12 s on 4 vCPUs (Intel Xeon).", "Our DFT code, HSE06 single point with band energies (17 atoms, 60 k-points, bands at 6 k-points): 3.1 min on 16 vCPUs (Intel Xeon).", "Our DFT code, r²SCAN single point with band energies (17 atoms, 81 k-points, bands at 4 k-points): 19 s on 4 vCPUs (AMD EPYC).", "Our DFT code, r²SCAN DFPT Γ-point phonons, permittivity and Born charges with their ground state (17 atoms, 48 k-points, further k-points of its own for the field's response): 38 s on 16 vCPUs (Intel Xeon).", "pydefect, finite-size charge corrections, 39 runs: 2 to 3 s each on 4 vCPUs (AMD EPYC), summing to 89 s.", "Our DFT code, r²SCAN single point, 7 runs (85 atoms, 1 k-point): from 29 s to 1.9 min (spin-polarised) on 4 vCPUs (Intel Xeon), summing to 6.6 min.", "Its runs, timed or not, include those on the perfect crystal, and any on an element, but not those behind its hull of competing phases."]}}